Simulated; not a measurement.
{"formula": "Cs2Sc2US6", "space_group": "C2/m", "property": "relaxed structure and formation energy", "method": {"name": "r²SCAN+rVV10", "program": "dft", "known_error": "On compounds of Pa to Cm in our tests, with or without rVV10, it missed over 50 measured formation enthalpies by 0.07 to 0.08 eV per atom and 147 volumes by 2.2% on average. Its competing phases and elements may have used any of our builds. Put on one zero, their energies agreed within 0.13 meV per atom in nine of ten, but about one magnetic run in fifty ended in another state."}, "notes": ["A learned potential took the relaxation's first steps, and DFT finished it. No distortion of lower symmetry was looked for, except any that an order of spins or orbitals brings, so the crystal may be unstable against one.", "The values with spin–orbit coupling rest on a further run, with no atom moved and the spins started along c. All the others leave it out. With Pa to Cm we haven't tested the coupling's effect on the formation energy against measurement, and it can differ much between functionals and between programs.", "The hull is built from a list of measured and predicted phases of these elements, in the same method. Most of those were relaxed by a learned potential and then loosely by DFT, which in a few left the potential's cell as it was.", "In our tests the cohesive energies of 22 transition metals missed by 0.4 eV per atom on average, and a compound carries its elements' errors in proportion.", "In our tests the cohesive energies of Th to Cm missed by up to 1 eV per atom.", "A label such as S1 counts that element's sites, in the structure's order.", "The formation energy is relative to bcc Cs, hcp Sc (ferromagnetic in r²SCAN+rVV10, unlike the real metal; the moments lower that metal by about 40 meV per Sc atom), α-U and orthorhombic S₈.", "Our list of phases has no other structure of this formula, so none was compared.", "A partly filled 5f shell has several states in r²SCAN, and a calculation can end in one that is up to 0.1 eV per atom above the lowest, with another gap and another ranking of the magnetic orders.", "The moments on uranium are the spins alone, without the orbital moment, which opposes the spin and is usually as large or larger. The real moments on uranium, and their order, may be quite different, or they may vanish.", "Uranium has no stable isotope, so this crystal is radioactive.", "r²SCAN+rVV10 can choose the wrong magnetic order, or give one to a crystal that really has none."], "caution": "Some of these results are doubtful; see the notes after them.", "values": {"formation_energy_eV_per_atom": -1.978, "energy_above_hull_meV_per_atom": 0, "cohesive_energy_eV_per_atom": 5.11, "band_gap_eV": 0.76, "gap_is_direct": true, "least_direct_gap_eV": 0.76, "density_g_per_cm3": 4.13, "volume_Å3_per_atom": 28.73, "magnetic_order": "ferromagnetic", "kind_of_order_is_decided_in_this_method": false, "net_moment_μB_per_formula_unit": 2.0, "formation_energy_with_spin_orbit_eV_per_atom": -1.98, "band_gap_with_spin_orbit_eV": 0.68, "dimensions_of_bonding": 3, "is_polar": false, "nearest_neighbours_Å": {"Sc–S": 2.61, "U–S": 2.7, "Cs–S": 3.43}, "neighbours": {"Cs": "6 S (2 at 3.43 and 4 at 3.49 Å)", "Sc": "6 S (4 at 2.61 and 2 at 2.62 Å) [ScS₆ octahedron, angles 84 to 94°]", "U": "6 S (2 at 2.70 and 4 at 2.71 Å) [US₆ octahedron, angles 84 to 96°]", "S1": "2 Sc at 2.62 Å, 1 U at 2.70 Å and 2 Cs at 3.49 Å", "S2": "2 Sc at 2.61 Å, 1 U at 2.71 Å and 2 Cs at 3.43 and 3.49 Å"}, "shortest_distances_of_other_pairs_Å": {"Sc–Sc": 3.85, "Sc–U": 3.86, "Cs–Cs": 3.87}, "lowest_mixture_of_other_formulas": [{"formula": "CsSc3S5", "space_group": "Pnma", "share_of_atoms": 0.409, "formation_energy_eV_per_atom": -2.177, "structure_is_from": "OQMD"}, {"formula": "Cs2U2S5", "space_group": "Cmce", "share_of_atoms": 0.409, "formation_energy_eV_per_atom": -1.762, "structure_is_from": "Alexandria"}, {"formula": "CsScS2", "space_group": "P6_3/mmc", "share_of_atoms": 0.182, "formation_energy_eV_per_atom": -2.014, "structure_is_by_analogy": true}], "energy_above_that_mixture_meV_per_atom": 0}, "structure": {"cell": {"a": 6.666, "b": 11.654, "c": 8.438, "beta": 105.36}, "sites": [["Cs", "4g", 0, 0.1659, 0], ["Sc", "4h", 0, 0.3328, 0.5], ["U", "2c", 0, 0, 0.5], ["S", "4i", 0.2866, 0, 0.3257], ["S", "8j", 0.2295, 0.1723, 0.6737]], "relaxed_in": "r²SCAN+rVV10", "before_relaxation": {"source": "a calculated one from the Alexandria database", "space_group": "C2/m", "cell": {"a": 6.703, "b": 11.678, "c": 8.526, "beta": 105.48}, "sites": [["Cs", "4g", 0, 0.1667, 0], ["Sc", "4h", 0, 0.333, 0.5], ["U", "2c", 0, 0, 0.5], ["S", "4i", 0.283, 0, 0.3277], ["S", "8j", 0.2283, 0.1705, 0.6722]]}}, "notes_on_the_results": {"notes": ["Through its 6 S, Sc shares edges with 3 Sc and 3 U. Through its 6 S, U shares edges with 6 Sc. That count leaves out Cs.", "The relaxed crystal is itself among the listed phases, one from Alexandria.", "The magnetic order is undecided, since the lowest states are too close to rank with confidence.", "A distortion to a lower symmetry strains the crystal by up to 0.4% and shifts atoms by up to 0.01 Å, which is averaged out in the structure that is given.", "The band gap is direct, at the zone-boundary point k = (0.5, 0.5, −0.5). Both edges of the gap belong to the majority spin. The valence bands are as high at Γ, to within 0.01 eV. r²SCAN puts the filled 5f levels of uranium too high and the empty ones too low, so the real gap may be much wider than r²SCAN's. Here k is in the reciprocal axes of the conventional cell."]}, "run_times": {"relaxation_and_ground_state": ["The learned potential PET-OMat, first guess at the structure, which DFT may not use (11 atoms): 7 s on 4 vCPUs (AMD EPYC).", "r²SCAN+rVV10 single point, 2 runs (11 atoms): 15 s (80 k-points, light settings) and 29 s (30 k-points, spin-polarised) on 4 vCPUs (Intel Xeon).", "r²SCAN+rVV10 single point, 15 runs (spin-polarised): from 8 s (11 atoms, 80 k-points, light settings) to 72 s (22 atoms, 72 k-points) on 16 vCPUs, summing to 7.9 min.", "r²SCAN+rVV10 relaxation, 2 runs (spin-polarised): 5.1 min (11 atoms, 80 k-points, 6 steps) and 8.8 min (22 atoms, 36 k-points, 7 steps) on 16 vCPUs (Intel Xeon).", "r²SCAN+rVV10 single point with band energies, 3 runs (11 atoms, spin-polarised): from 26 s (48 k-points, bands at 16 k-points) to 51 s (144 k-points, bands at 51 k-points) on 16 vCPUs (Intel Xeon), summing to 1.9 min.", "r²SCAN+rVV10+SOC single point with band energies (11 atoms, 48 k-points, bands at 16 k-points): 27 s on 16 vCPUs (AMD EPYC).", "Together these used 6.5 vCPU-hours."]}}